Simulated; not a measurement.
{"formula": "ScWCr", "space_group": "Imma", "property": "magnetic ground state among collinear orders", "method": {"name": "r²SCAN", "program": "dft", "known_error": "On metals of V to Ni other than oxides and halides in our tests, it told rightly whether a magnet has a net moment or is an antiferromagnet in 82 of 96, made strong magnets' net moments 14% too large on average, and gave moments to 13 of 22 that have no magnetic order. Its competing phases and elements may have used any of our builds. Put on one zero, their energies agreed within 0.13 meV per atom in nine of ten, but about one magnetic run in fifty ended in another state."}, "notes": ["The moments are spins alone, and a site's is that within a sphere whose radius is about 0.4 of its atom's shortest bond.", "The values with spin–orbit coupling rest on a further run, with no atom moved and the spins started along c. All the others leave it out.", "r²SCAN puts the magnetic metals Cr, Fe and Co too low in energy beside many of their compounds, so one that has been made can seem unstable, most of all where that element is among its competing phases.", "Plain r²SCAN's moments in the antiferromagnetic metals that we tested were about right where the measured ones are large, but 1 to 2 μB too high where those are about 2 μB or less. Plain r²SCAN also gives moments, small or large, to many metals that have no magnetic order.", "r²SCAN's large moments on Cr made several metals' volumes over 5% too large in our tests."], "caution": "Some of these results are doubtful; see the notes after them.", "values": {"magnetic_order": "antiferromagnetic", "kind_of_order_is_decided_in_this_method": true, "net_moment_μB_per_formula_unit": 0.0, "site_moments_μB": {"Cr": [2.51, -2.51]}, "with_spin_orbit": {"sizes_of_spin_moments_μB": {"Cr": 2.49}}, "without_it_on_the_same_k_points": {"sizes_of_spin_moments_μB": {"Cr": 2.51}}, "list_of_orders": [{"order": "the ground state's order (spins opposed in all of the Cr–Cr pairs at 2.65 Å, none at 4.58 Å and none at 5.22 Å)", "energy_meV_per_magnetic_atom": -230}, {"order": "spins opposed in all of the Cr–Cr pairs at 2.65 Å, half at 4.58 Å and all at 5.22 Å", "energy_meV_per_magnetic_atom": -213}, {"order": "spins opposed in all of the Cr–Cr pairs at 2.65 Å, all at 4.58 Å and none at 5.22 Å", "energy_meV_per_magnetic_atom": -203}, {"order": "spins opposed in half of the Cr–Cr pairs at 2.65 Å, half at 4.58 Å and none at 5.22 Å", "energy_meV_per_magnetic_atom": -149}, {"order": "parallel spins", "energy_meV_per_magnetic_atom": 0}]}, "structure": {"cell": {"a": 5.3, "b": 5.217, "c": 7.541}, "sites": [["Sc", "4e", 0, 0.25, 0.627], ["W", "4a", 0, 0, 0], ["Cr", "4c", 0.25, 0.25, 0.25]], "relaxed_in": "r²SCAN", "starting_structure": "a calculated one from the Alexandria database"}, "ground_state": {"method": "r²SCAN", "program": "dft", "energy_above_hull_meV_per_atom": 185}, "notes_on_the_results": {"notes": ["By their coarse meshes of k-points, the list's energies can be several meV off.", "Spins are opposed in all of the Cr–Cr pairs at 2.65 Å. The spins form alternating (100) layers, 2.6 Å apart.", "This is the lowest state found from 25 collinear starts. The list's distances and energies, per Cr, are from rougher runs with fewer k-points, on one structure close to the final one. With the two compared states relaxed and with the full k-points, this state lies 179 meV per Cr below the state whose large Cr spins are parallel. The list leaves out further states, from −135 up."]}}